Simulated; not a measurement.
{"formula": "NpPd5Al2", "space_group": "I4/mmm", "property": "altermagnetism and spin splitting", "method": {"name": "r²SCAN", "program": "dft", "known_error": "Its classing of a given order agreed with a second analysis for all 137 antiferromagnets in our tests, so it is as sure as the calculated order and structure."}, "notes": ["These values belong to the calculated collinear order, which may well not be the real one, and another order would have others.", "In the calculated order, spins are opposed in half of the Np–Np pairs at 4.15 Å and in all at 5.87 Å. The real crystal's pattern can be another.", "The values leave out spin–orbit coupling.", "The remaining notes are on the crystal's structure and ground state.", "A partly filled 5f shell has several states in r²SCAN, and a calculation can end in one that is up to 0.1 eV per atom above the lowest, with another gap and another ranking of the magnetic orders. In our tests, r²SCAN's volumes for metals with moments on uranium, plutonium or americium ran from 6% too small to 15% too large.", "The moments on neptunium are the spins alone, without the orbital moment, which opposes the spin and is usually as large or larger. The real moments on neptunium, and their order, may be quite different, and in many such metals they vanish.", "DFT can miss strong correlation in the 5f bands of neptunium, so the real states at the Fermi level may be quite different.", "r²SCAN can give a metal moments that are too large, or that the real one lacks, and can choose the wrong order."], "structure": {"cell": {"a": 4.151, "c": 14.994}, "sites": [["Np", "2a", 0, 0, 0], ["Pd", "2b", 0, 0, 0.5], ["Pd", "8g", 0, 0.5, 0.1467], ["Al", "4e", 0, 0, 0.2534]], "relaxed_in": "r²SCAN", "starting_structure": "a calculated one from the Materials Project"}, "values": {"is_altermagnet": false, "largest_spin_moment_within_a_sphere_μB": 3.63}, "ground_state": {"method": "r²SCAN", "program": "dft", "energy_above_hull_meV_per_atom": 0, "magnetic_order": "antiferromagnetic"}, "notes_on_the_results": {"notes": ["It isn't an altermagnet, since a translation takes one spin's atoms to the other's, which makes the two spins' bands the same at every k-point. None of the orders that were searched is one.", "The remaining notes are on the crystal's structure and ground state.", "Spin–orbit coupling takes the ground state's density of states at the Fermi level from 0.30 to 0.39 per eV per atom."]}}